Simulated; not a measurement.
{"material": "amorphous SiO₂/largely crystalline HfO₂ with an oxide layer of Bi, at 10.9×10¹⁴ cations/cm²", "family": "thinner and thicker dipole layers between amorphous silica and largely crystalline hafnia", "design": {"dopant": "Bi", "codopant": null, "share": 50, "cations": 12}, "added_cations_1e14_per_cm2": {"Bi": 10.88}, "method": "Learned potentials made this structure. NEP89 quenched the two films, and PET-MAD relaxed them, and then, with every mass set to 25 u, melted the middle of the stack at 5000 K, held it at 3200 K for 4.5 ps, cooled it to 1400 K in 9 ps and then to 100 K, and relaxed it. r²SCAN at 500 eV (PAW, Γ point, dipole correction) then relaxed it for up to 12 steps, towards 0.12 eV/Å. Atoms tagged 0 stayed where the potentials put them, and those tagged 2 moved as one body. The undoped stacks' and crystalline oxides' values were calculated beforehand in the DFT code, with the same PAW files. A threshold shift is the vacuum step of a blank, which is the same stack with a layer of HfO₂, less this stack's. The blank's layer has as many cations as this one. What HSE06 adds to the blank is taken from a blank with eight. No cell was tested for whether bonds still join the silica to the hafnia.", "check_against_measurements": "At this dose the method failed its check. With La, Al and Y, mean shifts from the blank were 0.37 V off, where predicting no shift gives 0.29, though the three came out in the measured order. From the stack with no layer, which wasn't the check's zero, they were 0.20 V off. The measured values were interpolated or scaled from other doses, and the other elements and quantities are unchecked at this one. No measured shift was compared for Bi.", "limits": "There is no silicon channel, gate metal or fixed charge, and the layer was put at the interface by hand. The potentials have no explicit long-range electrostatics. PET-MAD's energies favour large dipoles more than r²SCAN's do, so it probably exaggerates differences between layers. The slab's free faces can set its gap. The melt's height is fixed by an assumed volume for each oxide, which the added thickness mostly repeats.", "note": "This is one small glass. Its step scatters from glass to glass by 0.6 to 1.2 V, depending on the layer, so only the mean of many is a prediction. A state's shares are as the DFT code divides it among the atoms, and another division would give other shares.", "zero_of_the_shifts": "The blank only adds HfO₂ to HfO₂, which should shift nothing, yet its vacuum step lies 0.41 ± 0.05 V from that of the stack with no layer, for an unknown cause. So the zero of these shifts is unsure by about that much, and those from the blank were mostly more negative than the measured ones.", "threshold_shift_of_all_cells_V": {"mean": -0.987, "standard_error": 0.062, "cells": 127, "mean_from_the_stack_with_no_layer": -0.577}, "r2SCAN": {"vacuum_step_hafnia_less_silica_eV": -0.3, "slab_gap_eV": 2.858, "highest_filled_state_shares": {"O": 0.95, "Si": 0.0, "Hf": 0.04, "Bi": 0.0}, "lowest_empty_state_shares": {"O": 0.43, "Si": 0.0, "Hf": 0.04, "Bi": 0.52}, "threshold_shift_V": -1.356, "largest_force_left_eV_per_angstrom": 0.074, "dopants": {"Bi": {"effective_coordination_number": 3.68, "oxygen_bond_angstrom": 2.21, "share_of_its_oxygens_on_Si": 0.4, "share_of_its_oxygens_on_Hf": 0.57}}, "Si_O_Si_bridges": 40, "oxygens_on_one_Si": 16, "O_O_bonds": 0}, "structure_from_the_learned_potentials": {"cell_angstrom": [10.5, 10.5, 31.0], "elements": "O Si O O Si O O O O O O O Si Si O O Si Si O O Si O O O O O O Si Si O Si Si O Si Si Si O Si O O O Si Si O O O O O Si Si O O Si Si O O O O O O Si O O O O Si O O O O Si O O O O Hf O O Hf O O O O O O O Hf O O O O O O Hf O O O O Hf O O O Hf Hf O O Hf Hf O O O O O O O O Hf O Hf O Hf Hf O Hf O Hf O Hf O Hf Hf O Hf O O Hf O Hf Hf O O Hf O Hf Bi Bi O Bi Bi Bi Bi Bi O Bi Bi O O Bi O O O O O O Bi O Bi O O O O O O O", "tags": "111010100010011100000100100111111011000101011111000100100001010010110010122222112211112221212122112212111122211111121222122221212111212122211211111111111111111111111111111111", "positions_angstrom": [[1.961, 5.756, 9.79], [0.065, 6.776, 18.536], [0.316, 1.408, 10.312], [10.174, 3.996, 5.154], [10.369, 3.469, 13.569], [6.128, 1.006, 5.631], [5.328, 1.656, 9.84], [4.032, 7.667, 8.255], [0.287, 7.834, 7.469], [8.171, 8.088, 7.819], [6.244, 1.127, 15.039], [9.475, 1.37, 5.545], [5.433, 10.312, 6.526], [3.009, 4.529, 9.423], [9.868, 8.777, 9.807], [8.86, 10.445, 12.098], [9.619, 8.668, 8.219], [2.504, 10.096, 6.787], [2.319, 4.42, 5.532], [2.261, 8.677, 5.985], [0.765, 8.012, 5.925], [7.014, 6.633, 9.925], [1.303, 0.606, 6.414], [10.314, 9.224, 5.314], [7.889, 7.086, 12.535], [5.412, 8.695, 6.208], [7.575, 3.194, 5.455], [1.961, 6.769, 11.077], [4.804, 0.622, 10.966], [4.341, 4.842, 10.328], [6.86, 7.384, 11.322], [7.529, 10.414, 11.204], [10.194, 3.988, 9.715], [4.936, 7.294, 6.951], [4.48, 5.496, 11.832], [0.667, 2.952, 10.494], [6.409, 2.52, 7.758], [6.594, 1.3, 8.819], [6.242, 6.45, 7.398], [2.223, 3.218, 10.01], [8.523, 5.543, 8.377], [7.929, 7.666, 14.094], [10.264, 0.127, 6.198], [7.766, 0.821, 9.836], [2.987, 6.095, 12.17], [4.445, 9.714, 10.202], [5.423, 6.83, 11.872], [6.15, 0.449, 11.955], [9.132, 2.937, 5.862], [0.816, 5.0, 5.786], [6.099, 10.469, 8.009], [2.481, 8.164, 10.412], [6.217, 2.586, 6.133], [9.75, 4.507, 8.251], [0.706, 7.182, 12.009], [9.269, 3.171, 7.466], [0.504, 5.069, 7.384], [4.152, 6.164, 6.074], [0.719, 6.55, 5.221], [7.045, 8.914, 10.873], [3.755, 4.588, 6.305], [4.847, 4.362, 12.926], [2.544, 9.824, 8.379], [3.454, 4.271, 7.869], [9.482, 8.112, 14.38], [7.463, 6.754, 8.391], [9.657, 4.917, 13.87], [9.087, 2.474, 13.687], [3.888, 0.28, 6.385], [4.923, 3.544, 5.806], [3.441, 8.82, 9.288], [9.679, 10.195, 7.661], [5.308, 9.365, 20.535], [2.794, 2.418, 23.826], [0.068, 2.41, 24.021], [4.198, 7.66, 24.316], [2.826, 0.661, 25.777], [8.078, 0.662, 25.778], [5.278, 2.526, 21.551], [9.556, 7.782, 22.096], [0.062, 5.907, 24.025], [8.072, 4.161, 25.792], [9.928, 1.643, 16.415], [9.979, 3.958, 22.218], [1.819, 2.706, 20.308], [7.844, 3.351, 18.927], [9.445, 4.157, 24.317], [2.822, 4.159, 25.787], [0.387, 0.655, 25.836], [6.124, 6.165, 19.882], [2.786, 5.904, 23.829], [6.93, 1.272, 21.185], [8.035, 5.904, 23.831], [5.134, 5.943, 21.623], [8.045, 2.42, 23.831], [0.069, 9.405, 24.018], [3.392, 1.724, 14.952], [0.025, 0.006, 19.392], [1.536, 2.409, 25.409], [8.075, 7.658, 25.782], [6.58, 4.121, 21.667], [5.634, 7.664, 25.846], [1.4, 1.479, 15.845], [10.446, 9.394, 21.156], [6.237, 0.592, 18.156], [7.002, 8.209, 18.562], [4.198, 4.161, 24.316], [6.787, 2.413, 25.413], [5.315, 9.409, 24.025], [4.426, 7.688, 17.632], [4.547, 0.569, 22.221], [0.882, 5.647, 19.437], [3.38, 5.772, 20.547], [7.384, 6.448, 15.019], [4.232, 4.153, 22.274], [0.384, 7.658, 25.841], [8.382, 3.896, 20.885], [5.638, 0.661, 25.839], [9.45, 7.656, 24.314], [5.631, 4.161, 25.845], [6.618, 9.766, 22.033], [4.204, 0.663, 24.313], [2.823, 7.658, 25.784], [6.782, 5.91, 25.417], [5.319, 2.414, 24.024], [1.786, 0.791, 19.071], [5.311, 5.912, 24.03], [3.342, 9.456, 21.413], [2.792, 9.408, 23.828], [8.045, 7.433, 20.488], [5.279, 9.4, 18.531], [3.262, 9.868, 19.241], [1.535, 9.405, 25.409], [1.674, 8.252, 21.176], [8.044, 9.408, 23.829], [0.506, 2.209, 21.812], [0.381, 4.156, 25.843], [9.455, 0.657, 24.311], [6.785, 9.41, 25.411], [8.798, 5.655, 20.358], [7.528, 3.869, 16.172], [1.531, 5.905, 25.413], [8.208, 9.568, 20.758], [2.623, 8.602, 16.863], [3.13, 2.823, 13.147], [7.503, 4.474, 14.179], [1.216, 7.442, 17.576], [6.236, 6.406, 17.795], [8.269, 0.935, 19.365], [9.103, 0.554, 14.694], [5.14, 1.758, 16.704], [5.128, 10.014, 14.338], [1.693, 10.349, 17.092], [9.248, 3.87, 17.408], [0.718, 6.902, 14.182], [6.712, 7.695, 21.974], [0.654, 0.441, 14.253], [1.426, 6.155, 21.528], [2.098, 2.284, 17.681], [9.379, 6.081, 17.637], [9.661, 2.346, 20.346], [4.522, 2.768, 19.777], [1.098, 3.248, 14.615], [2.351, 8.186, 15.005], [0.301, 10.012, 11.254], [6.978, 8.959, 14.297], [2.919, 4.07, 19.1], [4.107, 7.681, 22.228], [4.456, 10.075, 16.546], [9.906, 7.922, 19.507], [1.764, 0.32, 21.274], [0.6, 3.391, 12.09], [3.646, 1.063, 11.977], [9.872, 0.594, 22.25]]}, "structure_after_r2SCAN": {"cell_angstrom": [10.5, 10.5, 31.0], "elements": "O Si O O Si O O O O O O O Si Si O O Si Si O O Si O O O O O O Si Si O Si Si O Si Si Si O Si O O O Si Si O O O O O Si Si O O Si Si O O O O O O Si O O O O Si O O O O Si O O O O Hf O O Hf O O O O O O O Hf O O O O O O Hf O O O O Hf O O O Hf Hf O O Hf Hf O O O O O O O O Hf O Hf O Hf Hf O Hf O Hf O Hf O Hf Hf O Hf O O Hf O Hf Hf O O Hf O Hf Bi Bi O Bi Bi Bi Bi Bi O Bi Bi O O Bi O O O O O O Bi O Bi O O O O O O O", "tags": "111010100010011100000100100111111011000101011111000100100001010010110010122222112211112221212122112212111122211111121222122221212111212122211211111111111111111111111111111111", "positions_angstrom": [[1.974, 5.731, 9.778], [0.255, 6.463, 17.955], [0.339, 1.34, 10.233], [10.174, 3.996, 5.154], [10.419, 3.364, 13.438], [6.128, 1.006, 5.631], [5.316, 1.672, 9.796], [4.032, 7.667, 8.255], [0.287, 7.834, 7.469], [8.171, 8.088, 7.819], [6.284, 1.029, 14.647], [9.475, 1.37, 5.545], [5.433, 10.312, 6.526], [3.021, 4.512, 9.417], [9.86, 8.759, 9.802], [8.856, 10.413, 12.032], [9.619, 8.668, 8.219], [2.504, 10.096, 6.787], [2.319, 4.42, 5.532], [2.261, 8.677, 5.985], [0.765, 8.012, 5.925], [6.955, 6.596, 9.893], [1.303, 0.606, 6.414], [10.314, 9.224, 5.314], [7.932, 6.986, 12.414], [5.412, 8.695, 6.208], [7.575, 3.194, 5.455], [1.961, 6.742, 11.064], [4.79, 0.608, 10.88], [4.343, 4.813, 10.34], [6.851, 7.362, 11.279], [7.535, 10.387, 11.132], [10.203, 3.954, 9.697], [4.936, 7.294, 6.951], [4.491, 5.506, 11.83], [0.698, 2.88, 10.401], [6.409, 2.52, 7.758], [6.594, 1.3, 8.819], [6.242, 6.45, 7.398], [2.242, 3.169, 9.916], [8.523, 5.543, 8.377], [7.954, 7.554, 13.976], [10.264, 0.127, 6.198], [7.783, 0.827, 9.8], [2.986, 6.062, 12.159], [4.471, 9.684, 10.152], [5.406, 6.86, 11.848], [6.148, 0.442, 11.852], [9.132, 2.937, 5.862], [0.816, 5.0, 5.786], [6.099, 10.469, 8.009], [2.496, 8.141, 10.412], [6.217, 2.586, 6.133], [9.75, 4.507, 8.251], [0.69, 7.131, 11.966], [9.269, 3.171, 7.466], [0.504, 5.069, 7.384], [4.152, 6.164, 6.074], [0.719, 6.55, 5.221], [7.048, 8.887, 10.829], [3.755, 4.588, 6.305], [4.915, 4.394, 12.921], [2.544, 9.824, 8.379], [3.454, 4.271, 7.869], [9.482, 8.052, 14.28], [7.463, 6.754, 8.391], [9.726, 4.819, 13.704], [9.119, 2.392, 13.53], [3.888, 0.28, 6.385], [4.923, 3.544, 5.806], [3.431, 8.804, 9.277], [9.679, 10.195, 7.661], [5.543, 9.044, 19.969], [3.035, 2.096, 23.23], [0.31, 2.088, 23.425], [4.44, 7.337, 23.72], [3.068, 0.339, 25.181], [8.319, 0.34, 25.181], [5.501, 2.182, 20.958], [9.803, 7.412, 21.519], [0.303, 5.584, 23.429], [8.313, 3.838, 25.196], [10.017, 1.353, 16.176], [10.206, 3.64, 21.64], [2.115, 2.441, 19.852], [7.993, 2.979, 18.421], [9.686, 3.835, 23.72], [3.063, 3.836, 25.19], [0.629, 0.333, 25.24], [6.378, 5.879, 19.316], [3.027, 5.582, 23.233], [7.183, 0.958, 20.618], [8.277, 5.582, 23.235], [5.382, 5.608, 21.041], [8.286, 2.098, 23.234], [0.31, 9.082, 23.421], [3.425, 1.528, 14.635], [0.259, -0.339, 18.894], [1.777, 2.087, 24.812], [8.316, 7.335, 25.186], [6.792, 3.803, 21.076], [5.875, 7.342, 25.25], [1.469, 1.203, 15.497], [10.666, 9.049, 20.644], [6.485, 0.317, 17.624], [7.209, 7.901, 17.938], [4.439, 3.839, 23.72], [7.028, 2.09, 24.817], [5.556, 9.087, 23.428], [4.619, 7.437, 17.069], [4.758, 0.263, 21.627], [1.119, 5.344, 18.811], [3.618, 5.458, 19.961], [7.431, 6.28, 14.841], [4.458, 3.811, 21.667], [0.625, 7.336, 25.245], [8.602, 3.554, 20.338], [5.879, 0.339, 25.242], [9.691, 7.333, 23.717], [5.872, 3.838, 25.249], [6.883, 9.423, 21.453], [4.445, 0.34, 23.716], [3.064, 7.335, 25.187], [7.023, 5.588, 24.82], [5.56, 2.091, 23.427], [2.008, 0.485, 18.624], [5.553, 5.59, 23.434], [3.588, 9.117, 20.858], [3.034, 9.086, 23.232], [8.262, 7.084, 19.872], [5.523, 9.11, 17.982], [3.463, 9.521, 18.69], [1.776, 9.083, 24.812], [1.911, 7.924, 20.607], [8.286, 9.086, 23.233], [0.746, 1.9, 21.268], [0.622, 3.834, 25.246], [9.696, 0.335, 23.715], [7.026, 9.087, 24.814], [9.029, 5.295, 19.758], [7.534, 3.623, 15.788], [1.772, 5.582, 24.816], [8.45, 9.221, 20.188], [2.811, 8.388, 16.453], [3.168, 2.811, 13.003], [7.558, 4.332, 13.83], [1.358, 7.132, 16.928], [6.384, 6.103, 17.187], [8.579, 0.612, 18.802], [9.05, 0.394, 14.453], [5.358, 1.633, 16.42], [5.11, 9.907, 14.026], [1.789, 10.077, 16.664], [9.355, 3.597, 16.929], [0.74, 6.837, 14.138], [6.976, 7.37, 21.392], [0.601, 0.299, 13.844], [1.648, 5.829, 20.935], [2.23, 2.011, 17.258], [9.54, 5.821, 17.071], [9.954, 2.058, 19.731], [4.754, 2.393, 19.159], [1.135, 3.1, 14.484], [2.509, 8.13, 14.574], [0.355, 9.984, 11.27], [6.96, 8.807, 14.153], [3.145, 3.762, 18.554], [4.36, 7.357, 21.635], [4.549, 9.91, 16.164], [10.136, 7.599, 18.949], [2.002, 0.008, 20.742], [0.686, 3.292, 11.992], [3.593, 1.044, 11.832], [10.09, 0.291, 21.659]]}, "run_times": ["melt and quench of 2 cells with the learned potential PET-MAD, 64 runs (174 atoms): 2,103 to 5,799 s each on 4 vCPUs (AMD EPYC, Intel Xeon).", "r²SCAN relaxation, 127 runs (174 atoms): 125 to 728 s each on 16 vCPUs (AMD EPYC, Intel Xeon).", "HSE06 single point, 4 runs (174 atoms): 515 to 901 s each on 16 vCPUs (AMD EPYC)."]}